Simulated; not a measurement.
{"formula": "MnPdAsO6", "space_group": "C2/c", "property": "magnetic ordering temperature, exchange couplings and magnons", "method": {"name": "r²SCAN+U (U = 1.7 eV on Mn) fit to collinear orders' energies, with a classical Monte Carlo", "program": "The DFT code and UppASD 6.0.2", "known_error": "On oxides and fluorides with a U it was mostly too low, and came within a quarter of the measured ordering temperature for 7 of 9 in our first test but only 1 of 11 in a second, where it gave 0.1 to 2 times the measured one, and it was far too high for a ferromagnetic iodide."}, "notes": ["The couplings are from the energies of collinear orders, with the relaxed crystal held. 16 runs were made, in cells of up to 36 atoms. The k-meshes have 48 to 96 points.", "The Curie–Weiss temperature is much rougher than an ordering temperature, and can have the wrong sign where couplings compete.", "A coupling's neighbours are the number of such pairs that an atom of its first site has, on average.", "With the same couplings, quantum spins S would have mean-field and Curie–Weiss temperatures (S + 1)/S times as large as these classical ones.", "With a U the couplings and magnons may still be too strong. Classical spins order too low, which can hide that in the temperature.", "The remaining notes are on the crystal's structure and ground state.", "In our tests on oxides, the gap in r²SCAN with a U missed measured ones by 0.5 eV on average, and was about as often too wide as too narrow.", "r²SCAN+U can choose the wrong magnetic order, or give one to a crystal that really has none.", "With a U, an order of the d orbitals can distort a crystal far more than it really does."], "values": {"curie_temperature_K": 49, "mean_field_temperature_K": 64, "curie_weiss_temperature_K": 64, "model_keeps_the_order": true, "magnon_bandwidth_meV": 15, "spin_wave_stiffness_meV_Å2": 35, "exchange_stiffness_pJ_per_m": 0.62, "mean_spins_with_what_they_induce_μB": {"Mn": 4.0}, "chief_couplings": [{"pair": "Mn–Mn", "distance_Å": 4.36, "neighbours": 2, "J_meV": 0.39}, {"pair": "Mn–Mn", "distance_Å": 4.85, "neighbours": 2, "J_meV": 0.47}, {"pair": "Mn–Mn", "distance_Å": 4.95, "neighbours": 2, "J_meV": 0.37}, {"pair": "Mn–Mn", "distance_Å": 4.95, "neighbours": 2, "J_meV": -0.19}, {"pair": "Mn–Mn", "distance_Å": 6.37, "neighbours": 2, "J_meV": 2.21}, {"pair": "Mn–Mn", "distance_Å": 6.52, "neighbours": 4, "J_meV": 2.53}]}, "structure": {"cell": {"a": 4.851, "b": 8.623, "c": 8.713, "beta": 92.65}, "sites": [["Mn", "4a", 0, 0, 0], ["Pd", "4e", 0, 0.3437, 0.25], ["As", "4e", 0, 0.6777, 0.25], ["O", "8f", 0.1606, 0.4809, 0.871], ["O", "8f", 0.165, 0.1705, 0.8709], ["O", "8f", 0.2004, 0.179, 0.3646]], "relaxed_in": "r²SCAN+U (U = 1.7 eV on Mn)", "starting_structure": "a calculated one from the Alexandria database"}, "ground_state": {"method": "r²SCAN+U", "program": "dft", "energy_above_hull_meV_per_atom": 46, "magnetic_order": "ferromagnetic"}, "notes_on_the_results": {"notes": ["They are fitted to E = −Σ J e·e over pairs of unit vectors, so a positive J favours parallel spins. There are 7 couplings, out to 8.7 Å, which take in those of longer bonds. Of the couplings, 1 is too small to tell from none, and taken as none. The fit has no separate term for 5 bonds within that reach. The fit misses the energies by 0.04 meV per spin, where those energies span 15 meV per spin.", "All of one atom's couplings add up to: Mn +16.6 meV.", "In the model this order is stable against every small turn, so no spiral, canting or other order lies lower.", "The magnons are from linear spin-wave theory without anisotropy. Their stiffness is the geometric mean of three principal values that run from 8.5 to 110 meV Å².", "The remaining notes are on the crystal's structure and ground state.", "The crystal's relaxation began in space group P-31c with 18 atoms in the primitive cell, and didn't keep that symmetry."]}, "run_times": {"this_property": ["r²SCAN+U single point, 16 runs (spin-polarised): from 10 s (18 atoms, 96 k-points) to 54 s (36 atoms, 54 k-points) on 16 vCPUs (AMD EPYC), summing to 6.9 min.", "UppASD, classical Heisenberg Monte Carlo temperature scan with the model's ground state and spin waves (2 spins and 14 couplings per cell, supercells of some thousands of spins): 27 s on 16 vCPUs (AMD EPYC).", "Together these used 2.0 vCPU-hours."]}}